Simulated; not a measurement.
{"formula": "InSe", "space_group": "P6_3/mmc", "property": "lattice thermal conductivity", "of": {"temperature_K": 300}, "method": {"name": "the phonons' Boltzmann equation with three-phonon, four-phonon and isotope scattering, and wave-like tunnelling between branches, on forces from r²SCAN+rVV10", "program": "The DFT code, phono3py 4.13 and FourPhonon 1.3, with our own scripts for the force constants", "known_error": "In our test of r²SCAN+rVV10 near 300 K on 14 crystals of layers or chains, and none of molecules, it was typically a factor of 1.4 from the measured value, and mostly too high."}, "notes": ["The conductivity is a mean over directions, for the perfect lattice as it is at 0 K, whether or not that survives to this temperature.", "The force constants were fitted to the forces in 78 randomly displaced supercells, with Born charges found by perturbation theory with r²SCAN.", "Across weak bonds the value is the least sure: in three layered crystals, other random supercells moved it by 11 to 24%, and the ratio of the best direction to the worst by up to 37%.", "The strongest bonds set the cubic forces' share, which says little of a loosely held atom.", "The carriers' medians are weighted by the heat that each mode carries, and that of the free path needn't be the product of the other two. These medians follow whichever modes still carry the heat, so more scattering can raise them.", "The carriers' speed along a direction is only its part that way, and the figures that name no direction are of the mean.", "Branches are counted from the lowest at each wavevector.", "The phonons' mesh has 1,445 wavevectors, and a listed mode's share of the heat is that of all its equivalent wavevectors together. The modes nearest Γ also stand for the longer waves that the mesh misses, so their shares, and those of the lowest frequencies, depend on the mesh. The four-phonon rates are sampled at random, so the lifetime and share of a mode that is scattered mostly that way can be far off.", "The grains' walls are taken to scatter every phonon.", "Wavevectors q are in the reciprocal axes of the conventional cell."], "caution": "The crystal's structure or ground state is in some doubt; see the notes after the results.", "structure": {"cell": {"a": 4.017, "c": 16.931}, "sites": [["In", "4f", "1/3", "2/3", 0.1677], ["Se", "4f", "1/3", "2/3", 0.5928]], "relaxed_in": "r²SCAN+rVV10", "starting_structure": "a calculated one from the Materials Project"}, "values": {"conductivity_W_per_m_K": 8.5, "conductivity_by_axis_W_per_m_K": {"a": 12, "b": 12, "c": 1.7}, "isotopically_pure_conductivity_W_per_m_K": 8.7, "conductivity_in_100_nm_grains_W_per_m_K": 4.3, "lattice_thermal_diffusivity_mm2_per_s": 6.3, "isochoric_heat_capacity_MJ_per_m3_K": 1.35, "heat_carriers": {"median_free_path_nm": 95, "median_speed_km_per_s": 1.6, "median_lifetime_ps": 48, "percent_of_heat_capacity_that_carries_half_the_heat": 2.3}, "heat_carriers_along_the_best_direction": {"median_speed_km_per_s": 1.3, "median_lifetime_ps": 47, "percent_of_heat_capacity_that_carries_half_the_heat": 1.6}, "heat_carriers_along_the_worst_direction": {"median_speed_km_per_s": 0.87, "median_lifetime_ps": 80, "percent_of_heat_capacity_that_carries_half_the_heat": 0.29}, "frequency_below_which_heat_is_carried_cm-1": {"50%": 39, "90%": 74}, "percent_of_heat_by_frequency_cm-1": {"0 to 20": 16, "20 to 30": 16, "30 to 40": 20, "40 to 50": 18, "50 to 60": 9, "60 to 70": 8, "70 to 80": 8, "80 to 90": 3, "over 90": 2}, "percent_of_heat_by_branch": {"1": 11, "2": 13, "3": 16, "4": 14, "5": 14, "6": 8, "7 to 24": 24}, "modes_that_carry_the_most_heat": [{"branch": 4, "at": "q = (1/17, 0, 1/5)", "equivalent_wavevectors": 12, "frequency_cm-1": 21, "speed_km_per_s": 3.2, "lifetime_ps": 130, "percent_of_heat": 4.1}, {"branch": 3, "at": "q = (1/17, 0, 0)", "equivalent_wavevectors": 6, "frequency_cm-1": 20, "speed_km_per_s": 3.4, "lifetime_ps": 200, "percent_of_heat": 4.0}, {"branch": 2, "at": "q = (1/17, 0, 0)", "equivalent_wavevectors": 6, "frequency_cm-1": 11, "speed_km_per_s": 1.9, "lifetime_ps": 420, "percent_of_heat": 2.8}, {"branch": 2, "at": "q = (1/17, 0, 1/5)", "equivalent_wavevectors": 12, "frequency_cm-1": 12, "speed_km_per_s": 1.8, "lifetime_ps": 220, "percent_of_heat": 2.2}, {"branch": 5, "at": "q = (1/17, 1/17, 1/5)", "equivalent_wavevectors": 12, "frequency_cm-1": 34, "speed_km_per_s": 2.9, "lifetime_ps": 100, "percent_of_heat": 1.9}, {"branch": 5, "at": "q = (2/17, 0, 1/5)", "equivalent_wavevectors": 12, "frequency_cm-1": 39, "speed_km_per_s": 2.9, "lifetime_ps": 84, "percent_of_heat": 1.6}, {"branch": 1, "at": "q = (1/17, 0, 1/5)", "equivalent_wavevectors": 12, "frequency_cm-1": 12, "speed_km_per_s": 1.7, "lifetime_ps": 160, "percent_of_heat": 1.4}, {"branch": 5, "at": "q = (1/17, 1/17, 0)", "equivalent_wavevectors": 6, "frequency_cm-1": 33, "speed_km_per_s": 3.0, "lifetime_ps": 110, "percent_of_heat": 1.2}], "heat_capacity_weighted_anharmonic_linewidth_percent_of_frequency": 0.9, "cubic_forces_at_classical_thermal_displacements_percent_of_harmonic": 19, "four_phonon_percent_of_heat_carrying_phonons_scattering": 17, "tunnelling_percent_of_conductivity": 0}, "measured": ["Measured on InSe (γ, R3m): thermal conductivity 8.5 W/(m K) (in the basal plane).", "Measured on InSe (γ, R3m): thermal conductivity 10.42 W/(m K) (in the basal plane).", "Measured on InSe (γ, R3m): thermal conductivity 1.74 W/(m K) (along c).", "Measured on InSe (R3m): thermal conductivity 8.5 W/(m K) (in the basal plane, 295 K, beam-offset time-domain thermoreflectance).", "Measured on InSe (R3m): thermal conductivity 0.76 W/(m K) (along c, 295 K, time-domain thermoreflectance).", "Measured on InSe (γ, R3m): thermal conductivity 0.76 W/(m K) (along c)."], "ground_state": {"method": "r²SCAN+rVV10", "program": "dft", "energy_above_hull_meV_per_atom": 0, "magnetic_order": "none"}, "notes_on_the_results": {"notes": ["The conductivity would be 26% higher without four-phonon scattering, and 10% lower in the relaxation-time approximation.", "Our own correction for the longest sound waves, which phono3py's mesh samples poorly, gives 8% of the conductivity.", "A separate calculation of its harmonic spectrum, by frozen waves, found no imaginary mode at its own wavevectors.", "The remaining notes are on the crystal's structure and ground state.", "At its size, the gap in r²SCAN+rVV10 is typically 20 to 40% too narrow, by our tests, and can be under half the real one."]}, "run_times": {"this_property": ["Drawing of randomly displaced supercells: 1 s on 4 vCPUs (Intel Xeon).", "r²SCAN+rVV10 single point, 66 runs: from 10 s (24 atoms, 8 k-points) to 2.1 min (24 atoms, 32 k-points) on 4 vCPUs, summing to 37 min.", "r²SCAN+rVV10 single point, 15 runs: from 7 s to 28 s (both of those: 40 atoms, 4 k-points) on 16 vCPUs, summing to 3.6 min.", "r²SCAN+rVV10 single point (40 atoms, 24 k-points): 4 s on one H100 GPU.", "r²SCAN DFPT permittivity and Born charges with their ground state (8 atoms, 128 k-points, 128-point k-mesh for the density and further k-points of its own for the field's response): 72 s on 4 vCPUs (Intel Xeon 6975P-C).", "phono3py and FourPhonon, phonon Boltzmann transport with three-phonon scattering and randomly sampled four-phonon processes, after a fit of force constants to given forces (8 atoms, 1,445 three-phonon q-points): 3.3 min on 16 vCPUs (AMD EPYC).", "Together these used 4.3 vCPU-hours and 4 s of an H100."]}}